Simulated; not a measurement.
{"formula": "ScCo2NiB", "space_group": "P4/mmm", "property": "optical response and colour of a metal", "method": {"name": "r²SCAN", "program": "dft", "known_error": "In our tests on 21 metals, its reflectance near 633 nm missed the measured one by 4 percentage points in the median, but by 19 to 28 in copper, TiN and AuAl₂, and in an earlier test by 38 in VN."}, "notes": ["The spectrum is that of independent particles, without local fields or spin–orbit coupling. The free electrons' damping isn't calculated, but taken as 0.1 eV. The transitions between bands are smeared by 0.1 eV, and their lifetimes, which would smooth peaks and dips, are left out.", "A reflectance is a flat surface's at normal incidence, and the colour is that of its mirror reflection in daylight. They and ε are means over polarisations. The film is free-standing and has that mean ε, and the sunlight is AM1.5G. The sphere is far smaller than the wavelength, and a value for a range is a mean over photon energy.", "These are the figures of the magnetic order that is given, and can change much with that order. The plasma energy and colour can be far off if the moments are false.", "The lowest plasmon is taken as the first energy at which ε₁ rises through zero with an ε₂ under 2, or under 5 if that zero is sharp. The strongest peak of energy loss can lie far higher. Over 8 eV ε₁ often grazes zero, so the plasmon can be many eV wide, and another zero could have counted. Its energy hasn't been tested against measurement.", "The remaining notes are on the crystal's structure and ground state.", "r²SCAN puts the magnetic metals Cr, Fe and Co too low in energy beside many of their compounds, so one that has been made can seem unstable, most of all where that element is among its competing phases.", "r²SCAN can give a metal moments that are too large, or that the real one lacks, and can choose the wrong order."], "structure": {"cell": {"a": 3.866, "c": 3.881}, "sites": [["Sc", "1a", 0, 0, 0], ["Co", "2e", 0, 0.5, 0.5], ["Ni", "1c", 0.5, 0.5, 0], ["B", "1d", 0.5, 0.5, 0.5]], "relaxed_in": "r²SCAN", "starting_structure": "a calculated one from the Alexandria database"}, "values": {"unscreened_plasma_energy_of_free_electrons_eV": 1.89, "least_unscreened_plasma_energy_over_polarisations_eV": 1.84, "polarisation_of_plasmon_and_onset": "none, as they are those of the mean ε", "lowest_plasmon_eV": 16.2, "interband_onset_eV": null, "reflectance_percent": {"450 nm": 47, "550 nm": 54, "633 nm": 53, "650 nm": 53}, "permittivity_at_633_nm": {"ε1": 3.9, "ε2": 23}, "interband_ε2": {"0.5 eV": 36, "0.75 eV": 33, "1 eV": 26, "1.25 eV": 25, "1.5 eV": 30, "2 eV": 23, "3 eV": 13, "5 eV": 7.8}, "colour_CIELAB": {"L*": 78, "a*": -2, "b*": 5, "C*": 6}, "sunlight_absorbed_by_an_opaque_piece_percent": 47, "daylight_through_a_10_nm_film_percent": 22, "width_of_hyperbolic_range_eV": 0.0, "absorption_of_a_small_sphere_in_water_um2_per_um3": {"400 to 700 nm": 15, "700 to 1350 nm": 3.9}, "mean_interband_ε2_from_800_to_2500_nm": 29}, "ground_state": {"method": "r²SCAN", "program": "dft", "energy_above_hull_meV_per_atom": 86, "magnetic_order": "antiferromagnetic"}, "notes_on_the_results": {"notes": ["The free electrons' plasma energy is 1.89 eV (1.8 across c and 2.0 along c). The mean ε₁ first rises through zero at 0.24 eV, but with an ε₂ of 56 that is too damped to count as a plasmon. The lowest zero that is sharp, or has little loss, is the plasmon at 16.20 eV.", "Up to 8 eV, the mean ε₂ of the transitions between bands has a local peak of 31 at 1.5 eV. It is already over 1 at 0.3 eV, the lowest energy that is looked at, so no onset is given. A clear window, in which it stays under 1 just above the plasmon, is looked for only where the plasmon lies under 5 eV.", "At 633 nm, depending on the polarisation, it reflects 51% across c and 57% along c, a contrast of 6 points.", "The absorption of a small sphere of it in water has no strong, clear peak between 0.5 and 5 eV, but rises to 66 μm² per μm³ by 5 eV. The sphere's plasmon needs ε₁ near −3.5 and a small ε₂.", "From 5.29 eV to 6.17 eV, ε₁ is negative for one polarisation and positive for another, and that is the widest of several such stretches. But to count as hyperbolic it has to be larger in size than ε₂ in both, and no such range is 0.05 eV wide. Within that stretch it comes nearest at 5.41 eV, where ε is 0.73 + 6.5i across c and −0.74 + 6.3i along c."]}, "run_times": {"this_property": ["r²SCAN single point with independent-particle optics (5 atoms, 1,458 k-points, 74 bands, k·p interpolation between the k-points, spin-polarised): 82 s on 4 vCPUs (AMD EPYC)."]}}